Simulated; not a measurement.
{"formula": "Hf2AlC", "space_group": "P6_3/mmc", "property": "vacancy", "of": {"defect": "Al vacancy", "charge": 0}, "method": {"name": "r²SCAN supercell, relaxed in a fixed cell", "program": "dft", "known_error": "In 25 pure metals the vacancy's energy was 0.3 eV from the measured one on average and up to 1.1 eV off; no alloy or metallic compound was checked, and of magnetic compounds only two oxides, whose O vacancies were 0.3 and 0.9 eV too high."}, "notes": ["It is in a supercell of 72 atoms that repeats every 9.8 Å.", "Its cell was run without spin, so no moment was looked for.", "In the compound the chemical potential of Al is at most its element's, and wherever it is lower, the vacancy costs less by as much.", "The values leave out spin–orbit coupling."], "values": {"formation_energy_with_its_atom_put_in_its_element_eV": 2.92, "the_same_with_no_atom_moved_eV": 3.12, "element_as": "fcc Al (space group Fm-3m)", "change_of_net_moment_muB": null}, "structure": {"cell": {"a": 3.264, "c": 14.344}, "sites": [["Hf", "4f", "1/3", "2/3", 0.587], ["Al", "2c", "1/3", "2/3", 0.25], ["C", "2a", 0, 0, 0]], "relaxed_in": "r²SCAN", "starting_structure": "a calculated one from the Open Quantum Materials Database"}, "ground_state": {"method": "r²SCAN", "program": "dft", "energy_above_hull_meV_per_atom": 24, "magnetic_order": "none"}, "notes_on_the_results": {"notes": ["Relaxing moves the nearest atoms: 6 Hf by under 0.01 Å; 6 Al by 0.14 Å outwards.", "A learned potential (PET-OMat) gave DFT its first guess, and found no other low minimum by pushing the atoms around this vacancy."]}, "run_times": {"this_property": ["The learned potential PET-OMat, relaxations of a supercell with a vacancy (71 atoms, 1 defect position): 93 s on 16 vCPUs (AMD EPYC).", "r²SCAN relaxation in a fixed cell, 2 runs (18 k-points): 42 s (71 atoms, 5 steps) and 1.8 min (72 atoms, 4 steps) on 16 vCPUs (Intel Xeon).", "r²SCAN single point, 2 runs (8 atoms): 12 s (162 k-points) and 34 s (1,296 k-points) on 4 vCPUs (Intel Xeon).", "r²SCAN single point, 2 runs (71 atoms): 40 s (18 k-points) and 3.6 min (144 k-points) on 16 vCPUs (Intel Xeon).", "Together these used 2.3 vCPU-hours.", "Its runs, timed or not, include those on the perfect crystal, but not any shared ones behind its element's energy."]}}